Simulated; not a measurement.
{"formula": "LaPtAg", "space_group": "Cmcm", "property": "optical response and colour of a metal", "method": {"name": "r²SCAN", "program": "dft", "known_error": "In our tests on 21 metals, its reflectance near 633 nm missed the measured one by 4 percentage points in the median, but by 19 to 28 in copper, TiN and AuAl₂, and in an earlier test by 38 in VN."}, "notes": ["The spectrum is that of independent particles, without local fields or spin–orbit coupling. The free electrons' damping isn't calculated, but taken as 0.1 eV. The transitions between bands are smeared by 0.1 eV, and their lifetimes, which would smooth peaks and dips, are left out.", "A reflectance is a flat surface's at normal incidence, and the colour is that of its mirror reflection in daylight. They and ε are means over polarisations. The film is free-standing and has that mean ε, and the sunlight is AM1.5G. The sphere is far smaller than the wavelength, and a value for a range is a mean over photon energy.", "r²SCAN puts the filled d bands of Ag too high, so any transitions from them begin too low, in a true metal by some tenths of an eV. r²SCAN misplaces the f levels of La, so the transitions from or to them are unreliable.", "The lowest plasmon is taken as the first energy at which ε₁ rises through zero with an ε₂ under 2, or under 5 if that zero is sharp. The strongest peak of energy loss can lie far higher. Over 8 eV ε₁ often grazes zero, so the plasmon can be many eV wide, and another zero could have counted. Its energy hasn't been tested against measurement."], "caution": "The crystal's structure or ground state is in some doubt; see the notes after the results.", "structure": {"cell": {"a": 3.859, "b": 17.685, "c": 4.121}, "sites": [["La", "4c", 0, 0.1047, 0.25], ["Pt", "4c", 0, 0.4454, 0.25], ["Ag", "4c", 0, 0.2844, 0.25]], "relaxed_in": "r²SCAN", "starting_structure": "a calculated one from the Alexandria database"}, "values": {"unscreened_plasma_energy_of_free_electrons_eV": 3.97, "least_unscreened_plasma_energy_over_polarisations_eV": 3.56, "polarisation_of_plasmon_and_onset": "along c", "lowest_plasmon_eV": 11.14, "interband_onset_eV": null, "reflectance_percent": {"450 nm": 42, "550 nm": 47, "633 nm": 46, "650 nm": 45}, "permittivity_at_633_nm": {"ε1": 2.6, "ε2": 15}, "interband_ε2": {"0.5 eV": 29, "0.75 eV": 26, "1 eV": 26, "1.25 eV": 23, "1.5 eV": 17, "2 eV": 15, "3 eV": 13, "5 eV": 7.3}, "colour_CIELAB": {"L*": 74, "a*": -2, "b*": 4, "C*": 5}, "sunlight_absorbed_by_an_opaque_piece_percent": 48, "daylight_through_a_10_nm_film_percent": 31, "width_of_hyperbolic_range_eV": 0.0, "absorption_of_a_small_sphere_in_water_um2_per_um3": {"400 to 700 nm": 17, "700 to 1350 nm": 7.3}, "mean_interband_ε2_from_800_to_2500_nm": 24}, "ground_state": {"method": "r²SCAN", "program": "dft", "energy_above_hull_meV_per_atom": 42, "magnetic_order": "none"}, "notes_on_the_results": {"notes": ["The free electrons' plasma energy is 3.97 eV (3.6 along a, 4.0 along b and 4.3 along c). The plasmon is given for light polarised along c, where the crystal conducts best. That polarisation's ε₁ first rises through zero at 0.72 eV, but with an ε₂ of 34 that is too damped to count as a plasmon. The lowest zero that is sharp, or has little loss, is the plasmon at 11.14 eV.", "For light polarised along c, the ε₂ of the transitions between bands is already over 1 at 0.3 eV, the lowest energy that is looked at, so no onset is given. A clear window, in which it stays under 1 just above the plasmon, is looked for only where the plasmon lies under 5 eV.", "At 633 nm, by axis, ε is 7.0 + 13i along a, 2.4 + 11i along b and −1.5 + 19i along c. Depending on the polarisation, it reflects 41% along a, 41% along b and 55% along c, a contrast of 14 points.", "The absorption of a small sphere of it in water has no strong, clear peak between 0.5 and 5 eV, but rises to 72 μm² per μm³ by 5 eV. The sphere's plasmon needs ε₁ near −3.5 and a small ε₂.", "From 3.53 eV to 4.83 eV, ε₁ is negative for one polarisation and positive for another, and that is the widest of several such stretches. But to count as hyperbolic it has to be larger in size than ε₂ in both, and no such range is 0.05 eV wide. Within that stretch it comes nearest at 4.60 eV, where ε is 1.4 + 8.6i along a, −4.2 + 11i along b and −1.6 + 8.2i along c.", "The remaining notes are on the crystal's structure and ground state.", "The crystal lies 42 meV per atom above another structure of this formula, one built by analogy with a form of LaPtGa, in space group Pnma."]}, "run_times": {"this_property": ["r²SCAN single point with independent-particle optics (6 atoms, 432 k-points, 124 bands, k·p interpolation between the k-points): 1.9 min on 4 vCPUs (AMD EPYC)."]}}